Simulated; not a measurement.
{"formula": "Bi6ZrO12", "space_group": "R-3", "property": "orbital make-up of the electronic states", "method": {"name": "r²SCAN, with Löwdin's projections of the states", "program": "our DFT code", "known_error": "In our tests on 61 crystals, our DFT code and VASP agreed within 0.05 eV on a centre and 1 point on a share nine times in ten, but another choice of orbitals often changes a share by 10 to 60% of itself, and typically moves a centre by 0.1 eV, or by 0.3 for an early metal's d and 0.7 for a metal's p."}, "notes": ["Our DFT code projects the states on free atoms' orbitals, made orthogonal by Löwdin's method, and our own script averages over energy, so counts and shares are approximate.", "A shell's centre is the mean energy of the middle 80% of its filled states, over all its element's atoms, and its marks are the means around their 10% and 90% points. Its count includes its share of the bonds, so a formally empty shell has one too.", "What a shell has below the lowest energy that is counted, as in the 2s bands of N, O and F, is left out, so its count can be short.", "Energies are from the Fermi level, and states are counted down to −12 eV, or −17 for Bi 6s. A shell may have gaps between its marks, so its centre is a mean and needn't be a level. Weight in a distant band can pull a mark far out, and the centre too.", "Densities of states are of both spins, and are converged to about 5%, except beside narrow peaks and in dips. Those at the Fermi level are averaged over about 0.1 eV, so beside a steep edge they take in its tail.", "The rest of the states lies in shells that aren't named, such as most elements' outer s, or in no orbital, as between the atoms. Most metals' empty p shells aren't projected on, so their neighbours' counts and shares take in part of that weight.", "These states are calculated without spin–orbit coupling, which would split Bi 6p.", "The remaining notes are on the crystal's structure and ground state.", "Without a U, r²SCAN can turn an insulating oxide or halide with moments into a metal.", "r²SCAN can give a metal moments that are too large, or that the real one lacks, and can choose the wrong order."], "caution": "The crystal's structure or ground state is in some doubt; see the notes after the results.", "structure": {"cell": {"a": 10.237, "c": 9.611}, "sites": [["Bi", "18f", 0.0451, 0.2464, 0.6649], ["Zr", "3a", 0, 0, 0], ["O", "18f", 0.0395, 0.1898, 0.8827], ["O", "18f", 0.0378, 0.2056, 0.3824]], "relaxed_in": "r²SCAN", "starting_structure": "a calculated one from the Alexandria database"}, "values": {"filled_shells": {"Bi 6s": {"electrons_per_atom": 1.7, "centre_eV": -8.2, "lower_mark_eV": -10.1, "upper_mark_eV": -0.5}, "Bi 6p": {"electrons_per_atom": 1.3, "centre_eV": -3.86, "lower_mark_eV": -5.0, "upper_mark_eV": -1.7}, "Zr 4d": {"electrons_per_atom": 1.8, "centre_eV": -3.33, "lower_mark_eV": -5.3, "upper_mark_eV": -1.0}, "O 2p": {"electrons_per_atom": 5.0, "centre_eV": -2.59, "lower_mark_eV": -5.4, "upper_mark_eV": -0.8}}, "states_at_the_fermi_level_per_eV_per_atom": 0.37, "mean_states_per_eV_per_atom_in_ranges_from_the_fermi_level": {"−1.5 to 0 eV": 0.57, "−0.3 to 0 eV": 0.65, "0 to 0.3 eV": 0.34, "0 to 1.5 eV": 0.07}, "shares_at_the_fermi_level_percent": {"O 2p": 70, "Bi 6s": 19, "Bi 6p": 6, "Zr 4d": 2, "the rest": 3}, "states_at_the_fermi_level_per_eV_per_atom_of_its_element": {"Bi 6s": 0.23, "Bi 6p": 0.074, "Zr 4d": 0.11, "O 2p": 0.42}}, "ground_state": {"method": "r²SCAN", "program": "our DFT code", "energy_above_hull_meV_per_atom": 91, "magnetic_order": "ferromagnetic", "kind_of_order_is_decided_in_this_method": false}, "notes_on_the_results": {"notes": ["Within 1.5 eV of the Fermi level the density of states, per eV and atom and averaged over about 0.1 eV, is highest (1.24) at the lower end of that range. Within 1.5 eV of the Fermi level it is lowest (0.000) at the upper end of that range.", "The remaining notes are on the crystal's structure and ground state.", "The magnetic order is undecided, since the lowest states are too close to rank with confidence.", "The ground state's Fermi level lies about 0.3 eV below a gap of about 3.1 eV, with 2 holes between them for every 19 atoms.", "By the formula's charges, its Bi has a partly filled s shell, so in the real crystal those ions may split into two valences, and have no moments. In our tests the lowest forms of BaBiO₃, SrBiO₃ and BiO₂ had two Bi sites and no moments."]}, "run_times": {"this_property": ["Our DFT code, r²SCAN single point with density of states (19 atoms, 6×6×6 k-mesh, 10×10×10 k-mesh for the density of states, spin-polarised): 87 s on 16 vCPUs (AMD EPYC)."]}}